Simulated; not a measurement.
{"formula": "NaCHN4·H2O", "space_group": "Pmma", "property": "Bader charges", "method": {"name": "r²SCAN+rVV10, with Bader's analysis of the density", "program": "our DFT code", "known_error": "In our tests on over 100 crystals, our DFT code's and VASP's mean charges of an element differed by 0.01 e in the median, and by about 0.3 e at most, in perchlorates, where our DFT code's match a calculation with all the electrons."}, "notes": ["Sites are numbered by element in the order of the structure's list, and are given only where an element's atoms differ by 0.05 e or more.", "A Bader charge is not an oxidation state: in a salt it's usually smaller, and in an alloy it also counts how the atoms share the space.", "Our own script averages the atoms' charges, and gives any maximum of the density on a bond between two like atoms of a non-metal or metalloid to those atoms.", "The remaining notes are on the crystal's structure and ground state.", "The gap in r²SCAN+rVV10 is typically 20 to 30% too narrow, by our tests."], "values": {"mean_charges_e": {"Na": 0.88, "C": 1.02, "O": -1.3, "N": -0.5, "H": 0.46}, "charges_of_unlike_sites_e": {"N1": -0.82, "N2": -0.17, "H1": 0.13, "H2": 0.62}, "mean_basin_volumes_Å3": {"Na": 8.5, "C": 7.8, "O": 20.2, "N": 13.6, "H": 3.1}}, "structure": {"cell": {"a": 6.236, "b": 5.798, "c": 5.548}, "sites": [["Na", "2a", 0, 0, 0], ["C", "2f", 0.25, 0.5, 0.006], ["O", "2e", 0.25, 0, 0.6819], ["N", "4k", 0.25, 0.31, 0.1411], ["N", "4k", 0.25, 0.3877, 0.3692], ["H", "2f", 0.25, 0.5, 0.8111], ["H", "4k", 0.25, 0.1356, 0.5757]], "relaxed_in": "r²SCAN+rVV10", "starting_structure": "a measured one from the Crystallography Open Database"}, "ground_state": {"method": "r²SCAN+rVV10", "program": "our DFT code", "energy_above_hull_meV_per_atom": 197, "magnetic_order": "none"}, "notes_on_the_results": {"notes": ["The remaining notes are on the crystal's structure and ground state.", "Its volume ends 6% smaller than in the measured structure from which it began. The calculation leaves out thermal and zero-point expansion."]}, "run_times": {"this_property": ["Our DFT code, r²SCAN+rVV10 single point with Bader charges (20 atoms, 200 k-points): 7 s on 16 vCPUs (AMD EPYC)."]}}